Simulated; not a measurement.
{"formula": "Ba2Au15Sn2", "space_group": "R-3m", "property": "Mössbauer parameters", "of": {"nucleus": "119Sn"}, "method": {"name": "r²SCAN", "program": "dft", "known_error": "In our tests its isomer shifts missed 27 measured ones by 0.12 mm/s on average, and its splittings were typically a quarter off, and too large for tin(II)."}, "notes": ["The parameters are for atoms at rest. Velocities are for the γ ray of 23.87 keV. The splitting has the sign of eQVzz, for the excited level's tabulated quadrupole moment Q of −132 mb (Stone, IAEA, INDC(NDS)-0833, 2021).", "The isomer shift is against CaSnO₃ or SnO₂, from the density at the nucleus by a straight line that is fitted to the measured shifts of 27 sites. How well it ranks similar crystals hasn't been tested.", "Spin–orbit coupling is left out, which can move the gradients at and beside Au and Sn. In our tests it moved some heavy elements' by next to nothing, and Bi's in Bi₂Se₃ by over half."], "values": {"sites": {"Sn": {"isomer_shift_mm_per_s": 2.48, "quadrupole_splitting_mm_per_s": 1.78, "Vzz_1e21_V_per_m2": -21.5, "asymmetry": 0, "Vzz_axis": "along c (towards a neighbouring Sn)"}}}, "structure": {"cell": {"a": 9.968, "c": 13.97}, "sites": [["Ba", "6c", 0, 0, 0.3485], ["Au", "9d", 0.5, 0, 0.5], ["Au", "18f", 0.3207, 0, 0], ["Au", "18h", 0.1656, 0.8344, 0.4938], ["Sn", "6c", 0, 0, 0.0997]], "relaxed_in": "r²SCAN", "starting_structure": "a calculated one from the Alexandria database"}, "ground_state": {"method": "r²SCAN", "program": "dft", "energy_above_hull_meV_per_atom": 30, "magnetic_order": "none"}, "notes_on_the_results": {"notes": ["By Löwdin's projections, Sn's valence shell holds 1.62 s and 2.79 p electrons, of which the p orbital along the axis of Vzz holds 0.96 electrons, and the two across it 0.92 each on average. These counts move charge from anions to cations, so they compare only between sites with like neighbours, and to about 0.03 electron. In our tests an imbalance of under 0.2 electron followed the gradient poorly. In a few test crystals an s electron was worth about +3.6 mm/s of shift, and a p electron −0.4."]}, "run_times": {"this_property": ["r²SCAN single point with electric field gradients, 2 runs (19 atoms): 21 s (500 k-points) and 24 s (256 k-points) on 16 vCPUs.", "r²SCAN single point (19 atoms, 256 k-points): 29 s on 16 vCPUs (Intel Xeon).", "Together these used 20 vCPU-minutes."]}}